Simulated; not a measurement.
{"formula": "CaY2Cu9", "space_group": "R-3m", "property": "relaxed structure and formation energy", "method": {"name": "r²SCAN", "program": "dft", "known_error": "On alloys and other crystals with few anions or none in our tests, it missed measured formation enthalpies by 0.05 eV per atom and volumes by 1.5% on average. Its competing phases and elements may have used any of our builds. Put on one zero, their energies agreed within 0.13 meV per atom in nine of ten, but about one magnetic run in fifty ended in another state."}, "notes": ["A learned potential took the relaxation's first steps, and DFT finished it. No distortion of lower symmetry was looked for, except any that an order of spins or orbitals brings, so the crystal may be unstable against one.", "The hull is built from a list of measured and predicted phases of these elements, in the same method. Most of those were relaxed by a learned potential and then loosely by DFT, which in a few left the potential's cell as it was.", "In our tests the cohesive energies of 22 transition metals missed by 0.4 eV per atom on average, and a compound carries its elements' errors in proportion.", "The states at the Fermi level are averaged over about 0.1 eV.", "A label such as Cu1 counts that element's sites, in the structure's order.", "The formation energy is relative to fcc Ca, hcp Y (ferromagnetic in r²SCAN, unlike the real metal; the moments lower that metal by about 40 meV per Y atom) and fcc Cu.", "Our list of phases has no other structure of this formula, so none was compared."], "values": {"formation_energy_eV_per_atom": -0.148, "energy_above_hull_meV_per_atom": 40, "cohesive_energy_eV_per_atom": 3.93, "band_gap_eV": 0.0, "states_at_fermi_level_per_eV_per_atom": 0.57, "unenhanced_sommerfeld_coefficient_mJ_per_K2_per_mol_of_atoms": 1.35, "density_g_per_cm3": 6.98, "volume_Å3_per_atom": 15.66, "magnetic_order": "none", "dimensions_of_bonding": 3, "is_polar": false, "nearest_neighbours_Å": {"Cu–Cu": 2.49, "Y–Cu": 2.95, "Ca–Cu": 2.96}, "neighbours": {"Ca": "18 Cu (6 at 2.96 and 12 at 3.27 Å) and 2 Y at 3.50 Å", "Y": "12 Cu (6 at 2.95, 3 at 3.03 and 3 at 3.12 Å), 3 Y at 3.22 Å and 1 Ca at 3.50 Å", "Cu1": "6 Cu at 2.57 Å and 6 Y at 3.03 Å [icosahedron]", "Cu2": "9 Cu (3 at 2.49, 3 at 2.53 and 3 at 2.96 Å) and 3 Ca at 2.96 Å", "Cu3": "7 Cu at 2.49 to 2.57 Å, 3 Y (2 at 2.95 and 1 at 3.12 Å) and 2 Ca at 3.27 Å [icosahedron]"}, "lowest_mixture_of_other_formulas": [{"formula": "YCu5", "space_group": "P6/mmm", "share_of_atoms": 0.667, "formation_energy_eV_per_atom": -0.194, "structure_is_from": "the Materials Project"}, {"formula": "CaCu", "space_group": "P2_1/m", "share_of_atoms": 0.167, "formation_energy_eV_per_atom": -0.108, "structure_is_from": "the Materials Project"}, {"formula": "YCu2", "space_group": "Imma", "share_of_atoms": 0.167, "formation_energy_eV_per_atom": -0.244, "structure_is_from": "the Materials Project"}], "energy_above_that_mixture_meV_per_atom": 40}, "structure": {"cell": {"a": 5.123, "c": 24.81}, "sites": [["Ca", "3a", 0, 0, 0], ["Y", "6c", 0, 0, 0.141], ["Cu", "3b", 0, 0, 0.5], ["Cu", "6c", 0, 0, 0.3324], ["Cu", "18h", 0.1663, 0.8337, 0.4151]], "relaxed_in": "r²SCAN", "before_relaxation": {"source": "a calculated one from the Alexandria database", "space_group": "R-3m", "cell": {"a": 5.193, "c": 24.959}, "sites": [["Ca", "3a", 0, 0, 0], ["Y", "6c", 0, 0, 0.141], ["Cu", "3b", 0, 0, 0.5], ["Cu", "6c", 0, 0, 0.3325], ["Cu", "18h", 0.1666, 0.8334, 0.4155]]}}, "notes_on_the_results": {"notes": ["No lower state came from starting with parallel or opposed spins."]}, "run_times": {"relaxation_and_ground_state": ["The learned potential PET-MAD, first guess at the structure, which DFT may not use (12 atoms): 14 s on 4 vCPUs (Intel Xeon).", "r²SCAN single point, 8 runs (12 atoms): from 13 s (196 k-points, light settings) to 28 s (196 k-points, spin-polarised, light settings) on 4 vCPUs, summing to 2.7 min.", "r²SCAN single point, 4 runs (24 atoms, spin-polarised, light settings): from 17 s (98 k-points) to 40 s (128 k-points) on 16 vCPUs (AMD EPYC), summing to 1.9 min.", "r²SCAN relaxation (12 atoms, 242 k-points, 4 steps): 10 s on 16 vCPUs (AMD EPYC).", "r²SCAN single point with band energies (12 atoms, 256 k-points, bands at 150 k-points): 36 s on 16 vCPUs (Intel Xeon).", "Together these used 54 vCPU-minutes."]}}